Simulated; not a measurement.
{"guest": "Zn", "face": "TaSi₂(10-12)", "about": "Zn in place of Ta, from the face inwards. That bears on whether it gathers at the face of a growing film of TaSi2, or is buried in it. The face was cut from the crystal with a = 4.80, c = 6.59 Å, with Si outermost.", "method": "Plane-wave PAW DFT in VASP 6.6.1, with its usual datasets at 450 eV. rev-vdW-DF2 made the structures, from the proposals of the learned potential PET-MAD. RPBE, BEEF-vdW and r²SCAN+rVV10 are single points on those, with all lengths scaled to each one's own lattice. The face is an ideal one, in a small cell with no other defect, and energies are electronic unless they say otherwise. The slab is Ta24Si52, 10.2 Å thick with its lowest 24 atoms held, in a cell of 1.02 nm² by 23.9 Å. Its k-mesh is 2×2 shifted for structures and 4×3 shifted for energies, which are extrapolated from a Gaussian smearing of 0.2 eV, and have a dipole correction. The slab's runs have no spin, and each state was tested for a magnet from one start in rev-vdW-DF2. As the clean slab relaxed, an atom moved by 0.37 Å from the ideal cut. Against rev-vdW-DF2's, lengths are +0.6% in RPBE, +0.0% in BEEF-vdW, -0.5% in r²SCAN+rVV10. The guest is counted from solid Zn, and the atom that it replaces from solid Ta, which needn't be in equilibrium with this compound.", "search": "One Ta atom was replaced in each of 4 of its planes. At each site, PET-MAD relaxed 32 starts up to 1.5 Å off the site, and DFT the lowest one or two that stayed within 2.4 Å of it and left the other atoms on theirs. Any structure in which whole planes of the film had slid was set aside, even if lower, since these values are for the unfaulted film. The guest may be lower between the atoms, on top of the face, or where a neighbour has filled the site, none of which is sought here, and nor is any barrier.", "known_errors": ["Our check against measurements, mostly quoted ones, had only lone atoms in pure metals, with no halogen and only two on a lattice site. It added the interstitials' zero-point energies. For the deepest H's energy against the enthalpy of solution in the bulk, in 14 cases (H), rev-vdW-DF2 was off by a mean 0.11 eV (24% of their mean size), and by 21% in the changes between them, which met our mark. The first figure is 42% in RPBE, 52% in BEEF-vdW and 23% in r²SCAN+rVV10. For the face's state against the deepest, beside the enthalpy of segregation, in 15 cases (C, S, Si and H), rev-vdW-DF2 was off by a mean 0.29 eV (23% of their mean size), and by 56% in the changes between them, which missed our mark. The first figure is 25% in RPBE, 25% in BEEF-vdW and 30% in r²SCAN+rVV10. Those on a lattice site were off by 0.70 eV (50%) and 0.75 eV (79%), against measurements that we had marked beforehand as weak.", "In random samples, the differences between a case's states and tops moved by a mean 0.01 eV (1% of their mean size) and at most 0.10 eV, in 174 cases, with two more k-points each way in rev-vdW-DF2. Lone atoms' formation energies then moved by a mean 0.01 eV (1% of their mean size) and at most 0.14 eV, in 171 cases. The Bader charges' grid wasn't tested.", "Our DFT code, a second code with its own datasets, differed on the energies between states and tops by a mean 0.02 eV (1% of their mean size) and at most 0.14 eV, in 122 cases, and in r²SCAN+rVV10 by a mean 0.02 eV (1% of their mean size) and at most 0.15 eV, in 122 cases. It didn't repeat the formation energies.", "On lattice sites, a larger slab moved those differences in rev-vdW-DF2 by a mean 0.11 eV (13% of their mean size) and at most 0.53 eV, in 18 cases, and the formation energies by a mean 0.09 eV (5% of their mean size) and at most 0.59 eV, in 20 cases.", "Between the atoms, a larger slab moved those differences in rev-vdW-DF2 by a mean 0.08 eV (4% of their mean size) and at most 0.37 eV, in 9 cases, and the formation energies by a mean 0.05 eV (4% of their mean size) and at most 0.20 eV, in 9 cases.", "With three times the starts, on the same potential, 1 of 119 states and 1 of 15 tops were new or over 0.05 eV lower."], "sites": [{"site_under_the_outermost_atoms_Å": 0.8, "the_guest_lies": "beside or over the vacancy, rather than in it", "formation_energy_eV": {"rev-vdW-DF2": 1.62, "RPBE": 1.59, "BEEF-vdW": 1.57, "r²SCAN+rVV10": 1.87, "range": "0.30 eV, 18% of their mean size", "signs": "agree"}, "energy_over_that_at_4.2_Å_eV": {"rev-vdW-DF2": -2.02, "RPBE": -2.01, "BEEF-vdW": -2.18, "r²SCAN+rVV10": -2.1, "range": "0.17 eV, 8% of their mean size", "signs": "agree"}, "in_rev-vdW-DF2": {"move_off_the_site_Å": 1.99, "height_over_the_clean_face's_outermost_atoms_Å": 0.55, "nearest_neighbours_Å": {"Si": [2.41, 2.72, 2.8, 2.85], "Ta": [2.74]}, "bader_charge_e": 0.16, "largest_move_of_a_film_atom_Å": 0.85, "it_and_its_neighbours_Å": "Zn 0.00 0.00 0.55; Si 2.32 0.47 0.08; Si 0.93 -0.31 -1.98; Ta -1.43 -1.52 -1.23; Si -2.71 0.40 -0.02; Si 1.00 -2.51 -0.35"}}, {"site_under_the_outermost_atoms_Å": 1.2, "the_guest_lies": "in the site", "formation_energy_eV": {"rev-vdW-DF2": 1.65, "RPBE": 1.71, "BEEF-vdW": 1.71, "r²SCAN+rVV10": 2.0, "range": "0.35 eV, 20% of their mean size", "signs": "agree"}, "energy_over_that_at_4.2_Å_eV": {"rev-vdW-DF2": -1.99, "RPBE": -1.9, "BEEF-vdW": -2.04, "r²SCAN+rVV10": -1.96, "range": "0.14 eV, 7% of their mean size", "signs": "agree"}, "in_rev-vdW-DF2": {"move_off_the_site_Å": 0.76, "height_over_the_clean_face's_outermost_atoms_Å": -0.52, "nearest_neighbours_Å": {"Si": [2.7, 2.8, 2.88, 2.89, 2.91, 2.93, 3.13], "Ta": [3.15, 3.26]}, "bader_charge_e": 0.25, "largest_move_of_a_film_atom_Å": 0.6, "it_and_its_neighbours_Å": "Zn 0.00 0.00 -0.52; Si -2.54 -0.89 -0.32; Si 2.16 1.14 -1.89; Si -1.43 2.42 0.09; Si -1.41 -1.69 -2.40; Si 2.62 -1.24 -0.20; Si 0.86 -0.67 -3.24; Si -2.58 1.11 -1.91; Ta 0.94 -2.83 -1.55; Ta 0.96 3.10 -0.77"}}, {"site_under_the_outermost_atoms_Å": 3.3, "the_guest_lies": "in the site", "formation_energy_eV": {"rev-vdW-DF2": 3.12, "RPBE": 3.1, "BEEF-vdW": 3.23, "r²SCAN+rVV10": 3.39, "range": "0.29 eV, 9% of their mean size", "signs": "agree"}, "energy_over_that_at_4.2_Å_eV": {"rev-vdW-DF2": -0.52, "RPBE": -0.5, "BEEF-vdW": -0.52, "r²SCAN+rVV10": -0.57, "range": "0.07 eV, 13% of their mean size", "signs": "agree"}, "in_rev-vdW-DF2": {"move_off_the_site_Å": 0.19, "height_over_the_clean_face's_outermost_atoms_Å": -3.35, "nearest_neighbours_Å": {"Si": [2.51, 2.56, 2.59, 2.67, 2.74, 2.79, 2.81, 2.88, 2.92]}, "bader_charge_e": 0.22, "largest_move_of_a_film_atom_Å": 0.2, "it_and_its_neighbours_Å": "Zn 0.00 0.00 -3.35; Si -1.01 -0.74 -5.53; Si 0.23 0.40 -0.83; Si 1.35 -1.83 -4.59; Si -2.22 1.25 -4.14; Si 0.17 2.52 -2.28; Si 0.15 2.24 -5.00; Si -2.41 -1.07 -2.38; Si 0.16 -2.06 -1.34; Si 2.57 -1.00 -2.39"}}, {"site_under_the_outermost_atoms_Å": 4.2, "the_guest_lies": "in the site", "formation_energy_eV": {"rev-vdW-DF2": 3.64, "RPBE": 3.6, "BEEF-vdW": 3.75, "r²SCAN+rVV10": 3.96, "range": "0.36 eV, 10% of their mean size", "signs": "agree"}, "in_rev-vdW-DF2": {"move_off_the_site_Å": 0.18, "height_over_the_clean_face's_outermost_atoms_Å": -4.05, "nearest_neighbours_Å": {"Si": [2.59, 2.61, 2.68, 2.72, 2.73, 2.76, 2.84, 2.84, 2.9, 3.07], "Ta": [3.0]}, "bader_charge_e": 0.27, "largest_move_of_a_film_atom_Å": 0.17, "it_and_its_neighbours_Å": "Zn 0.00 0.00 -4.05; Si -0.15 -2.39 -5.04; Si 1.02 2.10 -2.88; Si -1.30 0.95 -1.91; Si -0.09 -0.23 -6.76; Si 2.25 1.20 -5.03; Si 2.42 -1.05 -3.23; Si -0.11 -2.16 -2.20; Si -2.55 -1.01 -3.30; Si -0.10 2.25 -5.87; Ta 1.07 -0.10 -1.24; Si -2.62 1.25 -5.03"}}], "run_times": ["rev-vdW-DF2 single points on a crystal at several volumes in VASP, 3 runs (1 to 9 atoms): 398 to 716 s each on 16 vCPUs (AMD EPYC).", "RPBE single points on a crystal at several volumes in VASP, 3 runs (1 to 9 atoms): 25 to 119 s each on 16 vCPUs (AMD EPYC).", "BEEF-vdW single points on a crystal at several volumes in VASP, 3 runs (1 to 9 atoms): 263 to 758 s each on 16 vCPUs (AMD EPYC, Intel Xeon).", "r²SCAN+rVV10 single points on a crystal at several volumes in VASP, 3 runs (1 to 9 atoms): 97 to 454 s each on 16 vCPUs (AMD EPYC).", "a search with the learned potential PET-MAD, 5 runs (76 atoms): 51 to 118 s each on 16 vCPUs (AMD EPYC, Intel Xeon).", "rev-vdW-DF2 relaxation of a slab in VASP, with the learned potential PET-MAD choosing the steps, 8 runs (76 atoms): 519 to 1,662 s each on 16 vCPUs (AMD EPYC, Intel Xeon).", "rev-vdW-DF2 single point on a slab in VASP, with Bader's charges by critic2, 5 runs (76 atoms): 297 to 620 s each on 16 vCPUs (AMD EPYC).", "RPBE, BEEF-vdW and r²SCAN+rVV10 single points on a slab in VASP, 5 runs (76 atoms): 2,613 to 3,621 s each on 16 vCPUs (AMD EPYC, Intel Xeon).", "rev-vdW-DF2 test for spin in VASP, 5 runs (76 atoms): 614 to 842 s each on 16 vCPUs (AMD EPYC, Intel Xeon)."]}